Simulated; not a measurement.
{"step": "AlClF* → AlF* + Cl*", "face": "Al₃Ta(110)", "about": "Part of a network of reactions for the thermal atomic layer deposition of Al3Ta on itself. The slab was cut from the crystal at rev-vdW-DF2's lattice (a = 3.846, c = 8.550 Å), and is 8.1 Å thick, with its lowest 57% of atoms held and Al outermost. In rev-vdW-DF2 it had the lowest surface energy of 23 endings of 9 low-index faces that aren't polar, each in its smallest cell, at chemical potentials midway between those of the film's equilibria with its two neighbouring solids. In rev-vdW-DF2's tests of this slab with Cl, CO and an adatom, a finer k-mesh than the energies' moved an energy of adsorption by up to 0.01 eV (0.7%), a wider cell (where the site was the same) by 0.01 eV (0.6%), and more held layers by 0.04 eV (2.3%), where the percentages are of those energies' mean size.", "method": "Plane-wave PAW DFT in our DFT code. rev-vdW-DF2 made the structures and vibrations, from starts that learned potentials proposed, and r²SCAN+rVV10, optB88-vdW and RPBE are single points on those structures. optB88-vdW is close kin to rev-vdW-DF2, so their agreement shows little, and RPBE has no dispersion, so it binds large fragments too weakly. A star marks what is adsorbed. Each fragment is alone in its cell on a clean face, where a film that grows is crowded and rough. Energies are electronic, with no zero-point energy unless they say so. The slab is Al66Ta18, with its lowest 48 atoms held, in a cell of 1.40 nm² by 25 Å, with a dipole correction. Its k-mesh is 2×2 shifted for structures and 3×3 for energies, which are extrapolated from a Gaussian smearing of 0.2 eV. Each energy had a search for lower electronic states. rev-vdW-DF2's also tested for a magnet, and the other methods have spin only where it found one. Wavenumbers are with the slab held still, so by the reduced mass the stretch of a bond to one of its atoms is too low, by up to about half where that atom is much the lighter. Reactants and products are each at their lowest found, and apart, from runs that aren't among those timed here. Atoms count as bonded within 1.22 times the sum of their covalent radii plus 0.1 Å, and hollows of different stacking aren't told apart.", "search": "The learned potential PET-MAD began 18 scans and 40 guesses with the bonds half made, and refined the lowest, which it also tried at 24 other places. Another learned potential climbed from 32 copies of the lowest tops. DFT tried 3 of the lowest paths, and a lower one may exist. Moves between sites and conformers are taken to be faster than the step. One calculator jumped between all these structures, which is the likely cause of any warning on its trajectory's energy.", "known_errors": ["Against 15 barriers of small molecules on Ru, Rh, Ir and NiAl, derived from measurements (three are those of functionals that match molecular beams, one of them RPBE), the mean absolute error was 0.41 eV (46% of the mean size) in rev-vdW-DF2, 0.50 (55%) in r²SCAN+rVV10, 0.35 (39%) in optB88-vdW and 0.16 (18%) in RPBE. On average rev-vdW-DF2 put the 7 from the gas 0.56 eV (77%) too low, the 5 splittings on the surface 0.29 eV (31%) too low and the 3 recombinations 0.28 eV (22%) too high. In rev-vdW-DF2, 29 differences between them of over 0.2 eV (0.87 on average) were 58% off, and 86% had the right sign. So rev-vdW-DF2 missed our pass mark (0.2 eV and 25%, with differences under 50% off and 85% right in sign). RPBE met it. Trends between faces are barely tested. No measured case had a halogen, a precursor or a large ligand, or was on Mo or a silicide.", "In all 26 whole reactions that were checked against tabulated enthalpies (of metal halides, carbonyls and RuO₄), all four methods put the way from the gaseous precursor to the film too far uphill, by a mean 1.6 to 1.9 eV a molecule (47% to 57% of the mean size). Their spread doesn't show this error, and how it's shared among the steps is unknown.", "A random 162 steps were searched again on PET-MAD alone, about three times as hard and from another seed. In rev-vdW-DF2 its top was over 0.1 eV lower (about 14% of a typical barrier) in 24, and that much higher in 11. Only 10 of the lower ones were converged saddles that lead to the products, and those were at most 0.5 eV lower.", "As a test of the program alone, VASP made r²SCAN+rVV10 single points on the same structures for 1099 steps of smaller fragments without spin. Its barriers differed from our DFT code's by a mean 0.004 eV (0.6% of their mean size), and by at most 0.03."], "outcome": "The top is a saddle that was converged on DFT's forces, with a negative curvature along its mode. DFT relaxations from its two sides gave the structures before and after it. Those could stop at 0.05 eV/Å, so either may be a shelf and no true minimum.", "top_above_the_reactants_eV": {"rev-vdW-DF2": 0.72, "r²SCAN+rVV10": 0.88, "optB88-vdW": 0.72, "RPBE": 0.81, "range": "0.16 eV, 20% of their mean size (0.16 eV without RPBE)"}, "reaction_energy_eV": {"rev-vdW-DF2": 0.6, "r²SCAN+rVV10": 0.79, "optB88-vdW": 0.62, "RPBE": 0.45, "range": "0.34 eV, 55% of their mean size (0.19 eV without RPBE)", "signs": "agree"}, "rates": {"about": "By transition-state theory, at kT/h over the highest in free energy of the top and the two sides, with no tunnelling, diffusion or count of equivalent paths. Where two fragments meet, a constant is per site, and is to be multiplied by both coverages. The adsorbate's atoms vibrate harmonically on a rigid slab, with imaginary modes and those under 50 cm⁻¹ raised to that, which understates the entropy of what is loosely bound.", "°C": [200, 300, 400], "forward": {"rev-vdW-DF2_zero_point_change_to_the_top_eV": -0.02, "rev-vdW-DF2_prefactor_over_the_top_at_300_°C_per_s": "1.8e+12", "log10_rate_constant_per_s": {"rev-vdW-DF2": [4.8, 6.1, 7.0], "r²SCAN+rVV10": [3.0, 4.7, 5.8], "optB88-vdW": [4.7, 6.1, 7.0], "RPBE": [3.8, 5.3, 6.3], "range": [1.8, 1.4, 1.2], "range_without_RPBE": [1.8, 1.4, 1.2]}}, "backward": {"rev-vdW-DF2_zero_point_change_to_the_top_eV": 0.0, "rev-vdW-DF2_prefactor_over_the_top_at_300_°C_per_s": "2.8e+11", "log10_rate_constant_per_s": {"rev-vdW-DF2": [10.2, 10.4, 10.6], "r²SCAN+rVV10": [10.4, 10.6, 10.7], "optB88-vdW": [10.3, 10.5, 10.7], "RPBE": [7.5, 8.2, 8.7], "range": [2.9, 2.4, 2.0], "range_without_RPBE": [0.2, 0.2, 0.1]}}}, "in_rev-vdW-DF2": {"apart": {"AlClF*": "Al to 4 Al and 1 Ta; F to 1 Al", "AlF*": "Al to 5 Al", "Cl*": "Cl to 2 Al"}, "along_the_path": {"before": {"eV_against_the_top_on_the_structures_mesh": -0.76, "parting_Al1–Cl2_Å": 2.13, "bonded": "Al to 4 Al and 1 Ta; F to 1 Al"}, "top": {"eV_against_the_top_on_the_structures_mesh": 0.0, "parting_Al1–Cl2_Å": 3.64, "bonded": "Al to 4 Al and 1 Ta; Cl to 2 Al; F to 1 Al"}, "after": {"eV_against_the_top_on_the_structures_mesh": -0.03, "parting_Al1–Cl2_Å": 4.05, "bonded": "Al to 4 Al and 1 Ta; Cl to 2 Al; F to 1 Al"}}, "at_the_top": {"bonds_to_the_slab_Å": {"Al1–Al(s)": [2.51, 2.74, 3.0, 3.08], "Al1–Ta(s)": [2.64], "Cl2–Al(s)": [2.28, 2.83], "F3–Al(s)": [1.99]}, "own_bonds_Å": {"Al1–F3": 1.82}, "bader_charge_e": -1.15, "bader_charges_e": {"Al1": 0.66, "Cl2": -0.84, "F3": -0.97}, "work_function_eV": {"clean": 4.01, "with_it": 4.41}, "d_band_centre_of_the_bonded_atoms_when_clean_eV": 0.47, "largest_move_of_a_slab_atom_Å": 0.37, "wavenumbers_cm-1": "48i 71 110 143 171 229 243 246 517", "structure_Å": "Al1 0.00 0.00 1.22; Cl2 -2.89 -2.01 2.16; F3 0.67 -1.55 1.90; Ta(s) -0.67 -0.26 -1.32; Al(s) 2.05 -0.18 -1.07; Al(s) -1.96 1.92 -0.01; Al(s) 0.76 -2.38 0.09; Al(s) 0.82 2.17 0.25; Al(s) -4.73 -2.36 0.03; Al(s) -2.03 -2.34 0.07"}}, "run_times": ["a search for a fragment's poses with the learned potential PET-MAD (87 atoms): 358 s on 16 vCPUs (AMD EPYC).", "a search for a step's saddles with the learned potential PET-MAD (87 atoms): 429 s on 16 vCPUs (AMD EPYC).", "rev-vdW-DF2 search for a saddle and its ends in our DFT code, with the learned potential PET-MAD choosing the steps, 2 runs (87 atoms): 603 to 1,585 s each on 16 vCPUs (AMD EPYC, Intel Xeon).", "rev-vdW-DF2 relaxation of a slab in our DFT code (84 atoms): 35 s on 16 vCPUs (AMD EPYC).", "rev-vdW-DF2 single point on a slab in our DFT code, with a search for lower electronic states, 3 runs (84 to 87 atoms): 18 to 353 s each on 16 vCPUs (AMD EPYC, Intel Xeon).", "r²SCAN+rVV10 single point on a slab in our DFT code, with a search for lower electronic states, 2 runs (84 to 87 atoms): 126 to 219 s each on 16 vCPUs (AMD EPYC, Intel Xeon).", "optB88-vdW single point on a slab in our DFT code, with a search for lower electronic states, 2 runs (84 to 87 atoms): 29 to 68 s each on 16 vCPUs (AMD EPYC).", "RPBE single point on a slab in our DFT code, with a search for lower electronic states, 2 runs (84 to 87 atoms): 28 to 43 s each on 16 vCPUs (AMD EPYC).", "searches for saddles and their ends with a learned potential, and not DFT (87 atoms): 15 s on one shared H100.", "rev-vdW-DF2 force constants of an adsorbate by finite differences in our DFT code (87 atoms): 226 s on 16 vCPUs (AMD EPYC)."]}